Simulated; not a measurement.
{"material": "amorphous SiO₂/largely crystalline HfO₂ with an oxide layer of 75% V and 25% Sn", "family": "dipole layers between amorphous silica and largely crystalline hafnia", "design": {"dopant": "Sn", "codopant": "V", "share": 75}, "added_cations_1e14_per_cm2": {"Sn": 1.81, "V": 5.44}, "method": "Learned potentials made this structure. NEP89 quenched the two films, and PET-MAD relaxed them, and then, with every mass set to 25 u, melted the middle of the stack at 5000 K, held it at 3200 K for 4.5 ps, cooled it to 1400 K in 9 ps and then to 100 K, and relaxed it. r²SCAN at 500 eV (PAW, Γ point, dipole correction) then relaxed it for up to 12 steps, towards 0.12 eV/Å. Atoms tagged 0 stayed where the potentials put them, and those tagged 2 moved as one body. The undoped stacks' and crystalline oxides' values were calculated beforehand in the DFT code, with the same PAW files. A threshold shift is the vacuum step of a blank, which is the same stack with a layer of HfO₂, less this stack's.", "check_against_measurements": "This method missed its check: for six elements, differences between mean shifts were 0.32 V off, where 0.25 was allowed and predicting no change gives 0.44. That supports a large change's direction, and not its size. The other quantities are unchecked. No measured shift was compared for Sn. No measured shift was compared for V.", "limits": "There is no silicon channel, gate metal or fixed charge, and the layer was put at the interface by hand. The potentials have no explicit long-range electrostatics. PET-MAD's energies favour large dipoles more than r²SCAN's do, so it probably exaggerates differences between layers. The slab's free faces can set its gap. The melt's height is fixed by an assumed volume for each oxide, which the added thickness mostly repeats.", "note": "This is one small glass. Its step scatters from glass to glass by 0.6 to 1.2 V, depending on the layer, so only the mean of many is a prediction. A state's shares are as the DFT code divides it among the atoms, and another division would give other shares.", "zero_of_the_shifts": "The blank only adds HfO₂ to HfO₂, which should shift nothing, yet its vacuum step lies 0.26 ± 0.05 V from that of the stack with no layer, for an unknown cause. So the zero of these shifts is unsure by about that much, and those from the blank were mostly more negative than the measured ones. This layer's mean shift is negative from the blank and positive from the stack with no layer, so the calculation doesn't show which way it moves a threshold.", "threshold_shift_of_all_cells_V": {"mean": -0.144, "standard_error": 0.078, "cells": 119, "mean_from_the_stack_with_no_layer": 0.134}, "left_out_of_the_mean_because": "the gap was under 0.2 eV", "r2SCAN": {"vacuum_step_hafnia_less_silica_eV": -3.652, "slab_gap_eV": 0.039, "highest_filled_state_shares": {"O": 0.96, "Si": 0.04, "Hf": 0.0, "V": 0.0, "Sn": 0.0}, "lowest_empty_state_shares": {"O": 0.22, "Si": 0.0, "Hf": 0.03, "V": 0.76, "Sn": 0.0}, "threshold_shift_V": 2.362, "largest_force_left_eV_per_angstrom": 1.389, "dopants": {"Sn": {"effective_coordination_number": 4.74, "oxygen_bond_angstrom": 2.012, "share_of_its_oxygens_on_Si": 0.11, "share_of_its_oxygens_on_Hf": 0.44}, "V": {"effective_coordination_number": 3.88, "oxygen_bond_angstrom": 1.729, "share_of_its_oxygens_on_Si": 0.04, "share_of_its_oxygens_on_Hf": 0.65}}, "Si_O_Si_bridges": 47, "oxygens_on_one_Si": 3, "O_O_bonds": 0}, "structure_from_the_learned_potentials": {"cell_angstrom": [10.5, 10.5, 30.0], "elements": "O Si O Si O O O Si Si Si Si O O O O O O O Si O O O O O O O O Si Si O O O Si Si Si Si O O O O O Si O Si Si O O Si O O O Si Si Si O O Si O O O O O O O O O O Si Si O O Si O O O Hf Hf O O O O Hf Hf O O Hf O O O Hf Hf O Hf O O O O O O Hf Hf Hf O Hf Hf O O O O O O O O O Hf Hf Hf O O O O Hf Hf O O O Hf O O Hf O Hf Hf O Hf O O O O Hf O O O O O V O O V V O O O V O O O O O V O O O O O O Sn O Sn O V", "tags": "000111001000100001110011001000101100001100001110000111111100111110111110122111221122221221111121112222111211111111122221222222111121212122122222111111111111111111111111111", "positions_angstrom": [[5.39, 8.342, 5.827], [2.246, 3.444, 5.911], [2.34, 6.485, 7.895], [3.466, 8.975, 10.763], [8.918, 5.428, 10.508], [6.566, 8.834, 12.603], [1.194, 2.421, 5.193], [0.856, 8.887, 6.409], [7.511, 5.668, 9.72], [4.861, 2.137, 6.525], [2.404, 6.354, 6.266], [0.125, 1.775, 7.518], [9.979, 9.435, 10.361], [1.341, 10.381, 5.972], [5.27, 7.155, 8.143], [6.27, 3.005, 6.537], [5.158, 4.375, 8.386], [3.185, 3.828, 9.827], [2.268, 1.352, 11.186], [6.273, 5.256, 10.718], [3.773, 2.955, 5.618], [7.704, 4.504, 8.421], [8.812, 10.348, 12.55], [3.708, 5.116, 11.898], [3.962, 6.274, 5.897], [1.108, 8.76, 8.007], [2.486, 7.852, 10.131], [6.443, 4.4, 7.39], [5.823, 9.786, 6.441], [7.312, 9.922, 5.852], [9.306, 1.199, 10.393], [1.628, 7.661, 5.671], [5.333, 5.015, 12.036], [5.286, 2.079, 11.858], [0.986, 2.712, 8.498], [5.941, 8.342, 8.998], [6.418, 5.698, 6.398], [5.719, 9.681, 8.069], [2.919, 10.426, 10.452], [1.002, 0.579, 12.043], [4.353, 1.982, 8.077], [0.433, 1.247, 6.015], [5.031, 0.62, 5.967], [8.786, 10.09, 6.404], [10.064, 0.164, 11.501], [4.98, 8.633, 10.282], [3.355, 8.658, 12.379], [1.553, 7.498, 8.908], [9.752, 8.802, 6.142], [9.444, 0.815, 5.553], [1.853, 4.984, 5.576], [2.482, 4.265, 11.241], [10.465, 5.267, 10.015], [6.277, 7.609, 13.623], [2.316, 0.457, 17.417], [1.938, 2.904, 11.889], [7.275, 10.14, 11.959], [3.802, 1.483, 12.026], [0.121, 3.906, 9.146], [8.699, 10.322, 8.02], [7.375, 9.932, 10.308], [7.283, 7.316, 9.385], [5.607, 3.508, 12.63], [0.211, 6.67, 9.251], [1.615, 1.779, 9.667], [2.088, 3.343, 7.51], [1.172, 5.228, 11.119], [8.821, 10.335, 9.599], [4.495, 3.154, 9.187], [5.474, 2.48, 10.287], [6.404, 0.968, 12.307], [5.295, 6.881, 6.541], [8.565, 9.369, 19.016], [7.797, 0.543, 24.803], [7.469, 9.293, 22.989], [10.001, 9.325, 20.547], [8.437, 7.947, 15.834], [3.532, 7.231, 20.77], [10.238, 0.548, 24.752], [4.94, 9.3, 22.793], [7.33, 7.185, 17.416], [4.991, 5.839, 20.629], [1.107, 4.043, 23.278], [2.546, 4.042, 24.804], [4.987, 7.548, 24.751], [8.943, 5.793, 24.378], [9.932, 5.687, 18.764], [7.797, 4.043, 24.807], [2.22, 2.293, 22.99], [10.01, 2.28, 20.675], [2.204, 0.69, 19.365], [2.471, 7.719, 17.258], [7.261, 7.866, 19.41], [6.096, 0.54, 21.181], [2.547, 0.542, 24.804], [3.164, 9.276, 19.405], [7.713, 7.16, 14.243], [8.802, 3.939, 20.897], [7.469, 2.294, 22.991], [3.692, 5.792, 24.379], [3.692, 9.292, 24.378], [6.357, 4.045, 23.279], [3.533, 4.201, 20.943], [9.537, 5.878, 20.779], [7.34, 0.54, 19.463], [2.219, 9.293, 22.99], [6.063, 4.003, 21.182], [6.033, 7.635, 21.155], [5.386, 4.633, 18.785], [0.863, 4.143, 21.099], [8.839, 0.585, 20.848], [0.946, 2.469, 19.304], [0.848, 0.485, 21.031], [2.465, 6.684, 14.218], [7.295, 3.822, 19.477], [1.106, 0.543, 23.279], [8.943, 2.294, 24.38], [10.238, 4.048, 24.748], [10.192, 2.3, 22.794], [8.728, 7.721, 20.904], [7.798, 7.543, 24.804], [1.107, 7.543, 23.276], [8.942, 9.293, 24.379], [2.547, 7.542, 24.802], [10.191, 9.302, 22.792], [10.19, 5.802, 22.793], [4.652, 9.326, 20.723], [10.195, 0.744, 16.979], [5.528, 1.117, 15.358], [2.13, 7.551, 19.357], [2.219, 5.792, 22.99], [4.721, 2.316, 20.719], [6.356, 7.543, 23.278], [6.005, 9.486, 19.214], [6.356, 0.543, 23.278], [10.225, 8.619, 16.056], [7.47, 5.792, 22.992], [10.238, 7.548, 24.749], [9.487, 6.008, 16.033], [3.692, 2.292, 24.38], [4.942, 2.299, 22.796], [4.987, 4.047, 24.751], [4.988, 0.545, 24.75], [4.94, 5.802, 22.794], [7.46, 5.845, 19.887], [2.064, 8.249, 13.485], [5.279, 8.12, 14.834], [7.501, 9.651, 15.343], [7.036, 0.763, 15.646], [9.303, 4.999, 17.284], [2.202, 5.339, 18.973], [7.564, 4.588, 17.496], [6.109, 2.186, 19.275], [5.913, 5.872, 17.649], [8.385, 1.992, 15.405], [0.729, 7.417, 20.909], [0.59, 8.288, 12.921], [0.756, 9.171, 18.917], [3.289, 2.508, 19.236], [9.104, 1.916, 16.995], [10.049, 3.497, 16.925], [5.656, 6.256, 13.02], [2.411, 9.17, 15.037], [8.707, 2.315, 18.93], [4.82, 5.884, 16.402], [7.472, 0.906, 17.375], [3.636, 7.433, 15.628], [5.257, 7.018, 18.776], [1.292, 9.465, 16.75], [3.608, 0.634, 20.909], [2.176, 3.904, 19.833]]}, "structure_after_r2SCAN": {"cell_angstrom": [10.5, 10.5, 30.0], "elements": "O Si O Si O O O Si Si Si Si O O O O O O O Si O O O O O O O O Si Si O O O Si Si Si Si O O O O O Si O Si Si O O Si O O O Si Si Si O O Si O O O O O O O O O O Si Si O O Si O O O Hf Hf O O O O Hf Hf O O Hf O O O Hf Hf O Hf O O O O O O Hf Hf Hf O Hf Hf O O O O O O O O O Hf Hf Hf O O O O Hf Hf O O O Hf O O Hf O Hf Hf O Hf O O O O Hf O O O O O V O O V V O O O V O O O O O V O O O O O O Sn O Sn O V", "tags": "000111001000100001110011001000101100001100001110000111111100111110111110122111221122221221111121112222111211111111122221222222111121212122122222111111111111111111111111111", "positions_angstrom": [[5.39, 8.342, 5.827], [2.246, 3.444, 5.911], [2.34, 6.485, 7.895], [3.474, 8.958, 10.771], [8.947, 5.427, 10.511], [6.974, 8.752, 12.553], [1.194, 2.421, 5.193], [0.856, 8.887, 6.409], [7.548, 5.681, 9.701], [4.861, 2.137, 6.525], [2.404, 6.354, 6.266], [0.125, 1.775, 7.518], [10.007, 9.552, 10.436], [1.341, 10.381, 5.972], [5.27, 7.155, 8.143], [6.27, 3.005, 6.537], [5.158, 4.375, 8.386], [3.248, 3.841, 9.871], [2.297, 1.426, 11.217], [6.32, 5.275, 10.713], [3.773, 2.955, 5.618], [7.704, 4.504, 8.421], [8.86, 10.624, 12.589], [3.81, 5.162, 11.948], [3.962, 6.274, 5.897], [1.108, 8.76, 8.007], [2.514, 7.861, 10.102], [6.443, 4.4, 7.39], [5.823, 9.786, 6.441], [7.312, 9.922, 5.852], [9.349, 1.316, 10.32], [1.628, 7.661, 5.671], [5.446, 5.036, 12.061], [5.327, 2.096, 11.842], [0.986, 2.712, 8.498], [5.941, 8.342, 8.998], [6.418, 5.698, 6.398], [5.719, 9.681, 8.069], [2.924, 10.422, 10.589], [1.012, 0.704, 12.089], [4.353, 1.982, 8.077], [0.433, 1.247, 6.015], [5.031, 0.62, 5.967], [8.786, 10.09, 6.404], [10.094, 0.358, 11.476], [5.008, 8.654, 10.32], [3.294, 8.46, 12.369], [1.553, 7.498, 8.908], [9.752, 8.802, 6.142], [9.444, 0.815, 5.553], [1.853, 4.984, 5.576], [2.562, 4.323, 11.263], [10.498, 5.27, 10.015], [6.859, 7.501, 13.574], [3.646, 0.229, 17.295], [1.966, 2.989, 11.922], [7.357, 10.198, 11.956], [3.823, 1.575, 12.034], [0.121, 3.906, 9.146], [8.699, 10.322, 8.02], [7.439, 10.019, 10.319], [7.295, 7.336, 9.391], [5.694, 3.511, 12.625], [0.209, 6.689, 9.27], [1.656, 1.805, 9.687], [2.088, 3.343, 7.51], [1.241, 5.276, 11.097], [8.863, 10.407, 9.585], [4.524, 3.145, 9.184], [5.522, 2.479, 10.275], [6.343, 0.9, 12.289], [5.295, 6.881, 6.541], [9.952, 9.371, 18.899], [9.212, 0.501, 24.632], [8.884, 9.251, 22.818], [11.333, 9.325, 20.452], [9.697, 7.748, 15.305], [4.964, 7.134, 20.62], [11.653, 0.506, 24.581], [6.356, 9.257, 22.622], [8.658, 7.083, 17.129], [6.462, 5.799, 20.446], [2.522, 4.001, 23.107], [3.962, 3.999, 24.634], [6.403, 7.505, 24.58], [10.358, 5.751, 24.207], [11.268, 5.69, 18.557], [9.212, 4.001, 24.636], [3.635, 2.251, 22.82], [11.424, 2.261, 20.492], [3.61, 0.616, 19.208], [3.553, 7.588, 17.215], [8.675, 7.821, 19.118], [7.526, 0.504, 21.002], [3.962, 0.5, 24.633], [4.56, 9.182, 19.282], [8.301, 6.967, 14.075], [10.214, 3.913, 20.715], [8.884, 2.252, 22.82], [5.107, 5.75, 24.208], [5.108, 9.249, 24.207], [7.772, 4.002, 23.109], [4.959, 4.136, 20.778], [10.918, 5.85, 20.592], [8.75, 0.516, 19.26], [3.634, 9.251, 22.819], [7.488, 3.947, 21.012], [7.47, 7.606, 20.963], [6.788, 4.615, 18.621], [2.295, 4.07, 20.94], [10.228, 0.595, 20.696], [2.369, 2.422, 19.125], [2.255, 0.477, 20.899], [3.087, 6.488, 14.377], [8.7, 3.793, 19.277], [2.521, 0.501, 23.108], [10.358, 2.251, 24.209], [11.653, 4.006, 24.578], [11.607, 2.258, 22.623], [10.116, 7.68, 20.7], [9.213, 7.501, 24.633], [2.522, 7.501, 23.105], [10.358, 9.251, 24.208], [3.962, 7.499, 24.632], [11.606, 9.26, 22.622], [11.606, 5.76, 22.622], [6.091, 9.257, 20.536], [11.648, 0.761, 16.972], [7.162, 1.266, 15.006], [3.509, 7.474, 19.295], [3.634, 5.749, 22.819], [6.141, 2.26, 20.538], [7.772, 7.501, 23.108], [7.412, 9.454, 19.012], [7.771, 0.5, 23.107], [11.102, 8.606, 16.478], [8.885, 5.75, 22.821], [11.653, 7.506, 24.578], [10.769, 5.905, 15.716], [5.107, 2.25, 24.209], [6.357, 2.256, 22.625], [6.402, 4.005, 24.58], [6.403, 0.502, 24.58], [6.356, 5.759, 22.624], [8.836, 5.814, 19.727], [2.414, 7.985, 13.736], [5.995, 8.15, 14.83], [8.623, 9.454, 15.191], [8.55, 0.628, 15.339], [10.642, 4.992, 17.057], [3.609, 5.268, 18.827], [8.942, 4.524, 17.302], [7.509, 2.157, 19.081], [7.207, 5.852, 17.414], [9.988, 1.771, 15.148], [2.127, 7.348, 20.818], [0.772, 7.985, 13.736], [2.131, 9.16, 18.917], [4.711, 2.44, 19.057], [10.502, 1.877, 16.795], [11.386, 3.484, 16.738], [5.938, 6.242, 13.066], [3.106, 8.984, 14.973], [10.104, 2.279, 18.757], [5.955, 5.805, 16.302], [8.907, 0.892, 17.12], [4.534, 7.15, 15.543], [6.639, 7.0, 18.592], [2.335, 9.382, 16.818], [5.043, 0.568, 20.73], [3.607, 3.832, 19.675]]}, "run_times": ["melt and quench of 2 cells with the learned potential PET-MAD, 64 runs (171 atoms): 2,137 to 6,844 s each on 4 vCPUs (AMD EPYC, Intel Xeon).", "r²SCAN relaxation, 128 runs (171 atoms): 112 to 1,856 s each on 16 vCPUs (AMD EPYC, Intel Xeon).", "HSE06 single point, 4 runs (171 atoms): 634 to 1,281 s each on 16 vCPUs (AMD EPYC, Intel Xeon)."]}